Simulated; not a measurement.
{"formula": "Hf4C2BiSb", "space_group": "P-6m2", "property": "electric field gradients and quadrupole couplings", "method": {"name": "r²SCAN", "program": "dft", "known_error": "In our tests on 74 crystals, 83 quadrupole couplings of various elements lay typically 10% from the measured ones, and within 25% four times in five, though small ones can be far off."}, "notes": ["The gradients are for atoms at rest. Vzz is the tensor's principal value of largest size. A coupling is the size of eQVzz/h, for the isotope's tabulated quadrupole moment Q (Stone, IAEA, INDC(NDS)-0833, 2021, and for Bi arXiv:2503.19488). A site's number counts its element's sites in the structure's order. The gradients are calculated with harder PAW data than usual, which can change the gradients at elements other than Bi by about a tenth.", "Spin–orbit coupling is left out, which can move the gradients at and beside Hf, Bi and Sb. In our tests it moved some heavy elements' by next to nothing, and Bi's in Bi₂Se₃ by over half."], "caution": "Some of these results are doubtful; see the notes after them.", "values": {"sites": {"Hf1": {"Vzz_1e21_V_per_m2": 5.55, "asymmetry": 0.0, "isotope": "177Hf", "quadrupole_coupling_size_MHz": 452, "highest_NQR_line_MHz": 97.0}, "Hf2": {"Vzz_1e21_V_per_m2": 8.96, "asymmetry": 0.0, "isotope": "177Hf", "quadrupole_coupling_size_MHz": 730, "highest_NQR_line_MHz": 156}, "C": {"Vzz_1e21_V_per_m2": 0.1, "asymmetry": 0.0}, "Bi": {"Vzz_1e21_V_per_m2": -44.2, "asymmetry": 0.0, "Vzz_axis": "along c", "isotope": "209Bi", "quadrupole_coupling_size_MHz": 451, "highest_NQR_line_MHz": 75.1}, "Sb": {"Vzz_1e21_V_per_m2": -16.2, "asymmetry": 0.0, "isotope": "121Sb", "quadrupole_coupling_size_MHz": 213, "highest_NQR_line_MHz": 63.8}}}, "structure": {"cell": {"a": 3.434, "c": 13.897}, "sites": [["Hf", "2g", 0, 0, 0.3408], ["Hf", "2h", "1/3", "2/3", 0.1711], ["C", "2i", "2/3", "1/3", 0.2547], ["Bi", "1a", 0, 0, 0], ["Sb", "1d", "1/3", "2/3", 0.5]], "relaxed_in": "r²SCAN", "starting_structure": "a calculated one from the Open Quantum Materials Database"}, "ground_state": {"method": "r²SCAN", "program": "dft", "energy_above_hull_meV_per_atom": 45, "magnetic_order": "none"}, "notes_on_the_results": {"notes": ["By Löwdin's projections, Bi's p orbital along the axis of Vzz holds 1.31 electrons, and the two across it 1.10 each on average. These counts move charge from anions to cations, so they compare only between sites with like neighbours, and to about 0.03 electron. In our tests such counts followed large changes of a gradient, but not always those of about 10%.", "At Hf1, Hf2, C and Sb, a coarser mesh of k-points may change the gradient by up to a quarter, or by 0.04 × 10²¹ V/m² where it is small."]}, "run_times": {"this_property": ["r²SCAN single point with electric field gradients (8 atoms, 3,456 k-points, 800 eV cutoff): 72 s on 16 vCPUs (AMD EPYC).", "r²SCAN single point with electric field gradients (8 atoms, 1,805 k-points, 800 eV cutoff): 1.9 min on 4 vCPUs (AMD EPYC).", "r²SCAN single point (8 atoms, 784 k-points): 43 s on 4 vCPUs (AMD EPYC).", "Together these used 30 vCPU-minutes."]}}